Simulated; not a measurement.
{"formula": "Fe5Pd5Pt2", "space_group": "C2/m", "property": "band gap", "method": {"name": "HSE06, without phonons or spin–orbit coupling", "program": "dft", "known_error": "In our tests HSE06 closed several narrow gaps, of up to 0.3 eV, and an optical one of 0.75 eV. A zero can also be false where the real crystal has a lower symmetry."}, "notes": ["The remaining notes are on the crystal's structure and ground state.", "r²SCAN puts the magnetic metals Cr, Fe and Co too low in energy beside many of their compounds, so one that has been made can seem unstable, most of all where that element is among its competing phases.", "r²SCAN can give a metal moments that are too large, or that the real one lacks, and can choose the wrong order."], "structure": {"cell": {"a": 12.401, "b": 4.4, "c": 7.26, "beta": 121.1}, "sites": [["Fe", "2a", 0, 0, 0], ["Fe", "4i", 0.0776, 0, 0.3876], ["Fe", "4i", 0.2389, 0, 0.2108], ["Pd", "2d", 0, 0.5, 0.5], ["Pd", "4i", 0.3207, 0, 0.6309], ["Pd", "4i", 0.4157, 0, 0.0701], ["Pt", "4i", 0.1581, 0, 0.7935]], "relaxed_in": "r²SCAN", "starting_structure": "a calculated one from the Alexandria database"}, "values": {"band_gap_eV": 0.0}, "ground_state": {"method": "r²SCAN", "program": "dft", "energy_above_hull_meV_per_atom": 64, "band_gap_eV": 0.0, "band_gap_with_spin_orbit_eV": 0.0, "magnetic_order": "ferromagnetic"}, "notes_on_the_results": {"notes": ["Neither spin has a gap at the Fermi level in HSE06."]}, "run_times": {"this_property": ["HSE06 single point with band energies (12 atoms, 96 k-points, bands at 10 k-points, spin-polarised): 2.3 min on 16 vCPUs (Intel Xeon).", "HSE06 single point (12 atoms, 96 k-points, spin-polarised): 53 s on 16 vCPUs (AMD EPYC).", "Together these used 50 vCPU-minutes."]}}